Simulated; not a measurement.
{"formula": "FeNiPt3", "space_group": "C2/c", "property": "Bader charges", "method": {"name": "r²SCAN, with Bader's analysis of the density", "program": "our DFT code", "known_error": "In our tests on over 100 crystals, our DFT code's and VASP's mean charges of an element differed by 0.01 e in the median, and by about 0.3 e at most, in perchlorates, where our DFT code's match a calculation with all the electrons."}, "notes": ["Sites are numbered by element in the order of the structure's list, and are given only where an element's atoms differ by 0.05 e or more.", "A Bader charge is not an oxidation state: in a salt it's usually smaller, and in an alloy it also counts how the atoms share the space.", "Our own script averages the atoms' charges, and gives any maximum of the density on a bond between two like atoms of a non-metal or metalloid to those atoms.", "Electrons between the atoms, as in an electride, count as an atom's unless the density has a maximum there.", "The values leave out spin–orbit coupling.", "The remaining notes are on the crystal's structure and ground state.", "r²SCAN puts the magnetic metals Cr, Fe and Co too low in energy beside many of their compounds, so one that has been made can seem unstable, most of all where that element is among its competing phases.", "r²SCAN can give a metal moments that are too large, or that the real one lacks, and can choose the wrong order."], "structure": {"cell": {"a": 4.592, "b": 13.866, "c": 4.573, "beta": 106.62}, "sites": [["Fe", "4e", 0, 0.152, 0.25], ["Ni", "4e", 0, 0.3502, 0.25], ["Pt", "4e", 0, 0.5551, 0.25], ["Pt", "4e", 0, 0.7477, 0.25], ["Pt", "4e", 0, 0.9422, 0.25]], "relaxed_in": "r²SCAN", "starting_structure": "a calculated one from the Alexandria database"}, "values": {"mean_charges_e": {"Fe": 0.94, "Ni": 0.38, "Pt": -0.44}, "charges_of_unlike_sites_e": {"Pt1": -0.35, "Pt2": -0.57, "Pt3": -0.39}, "mean_basin_volumes_Å3": {"Fe": 9.6, "Ni": 10.3, "Pt": 16.6}}, "ground_state": {"method": "r²SCAN", "program": "our DFT code", "energy_above_hull_meV_per_atom": 52, "magnetic_order": "ferromagnetic"}, "run_times": {"this_property": ["Our DFT code, r²SCAN single point with Bader charges (10 atoms, 675 k-points, spin-polarised): 76 s on 16 vCPUs (AMD EPYC)."]}}